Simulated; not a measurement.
{"formula": "SrCl2", "space_group": "Fm-3m", "property": "the optical frequencies, with the atoms that move in each", "method": {"name": "lattice dynamics at Γ, starting from the crystal as relaxed in rVV10", "program": "VASP 6.6.1", "run_in": "rVV10", "as_run": ["VASP calculated the vibrations at Γ from displacements in rVV10, for the relaxed crystal."], "in_general": "The harmonic frequencies at the zone centre of the primitive cell are calculated in the ground state's own method and magnetic order, for a metal or an insulator. They leave out the longitudinal shift, anharmonicity and the rest of the zone, so they can't show that a crystal is stable. Against 15 or more crystals' measurements, r²SCAN's and HSE06's highest frequency was typically 2 or 3% off, more if soft. Our DFT code gives the force constants, or VASP the forces on displaced atoms, from which our own scripts take them. The scripts impose the crystal's symmetry and the acoustic sum rule, and find the modes."}, "notes": ["VASP calculated the vibrations at Γ from displacements in rVV10, for the relaxed crystal."], "values": {"lowest_optical_vibration_at_Γ_in_cm⁻¹": 145, "highest_vibration_at_Γ_without_the_longitudinal_shift_in_cm⁻¹": 186}, "structure": {"cell": {"a": 6.984}, "sites": [["Sr", "4a", 0, 0, 0], ["Cl", "8c", 0.25, 0.25, 0.25]], "relaxed_in": "rVV10", "starting_structure": "a measured one from the Crystallography Open Database"}, "notes_on_the_results": {"notes": ["Optical vibrations at Γ in cm⁻¹, each with the element that has the largest share of its kinetic energy: 145 (×3, 55% Cl), 186 (×3, 100% Cl). In a polar crystal these are the transverse frequencies.", "Each element's frequency in cm⁻¹, if one of its atoms moved in every primitive cell, all in step, with the other atoms held, as a root mean square over sites and directions: Sr 97 and Cl 152. The root mean square of all the frequencies at Γ, with the three acoustic ones as zero, is 136 cm⁻¹."]}, "run_times": {"this_calculation": ["VASP, rVV10 forces in one displaced cell for Γ phonons, 2 runs (3 atoms, 5×5×5 k-mesh): 31 to 66 s each on 16 vCPUs."]}}